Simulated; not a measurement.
{"subject": "Diffusion of one Ni adatom on TiN(111), with a full layer of O in the places of the next N", "series": ["Adatoms on TiN(111), with a full layer of O in the places of the next N, in which the adatom changes"], "substrate": "The cell has Ti₄₈N₃₆O₂₄ and one adatom, in 10.35 × 10.35 Å at 120°, and is 24.7 Å high. The slab was cut from the bulk crystal, with 7 atomic layers, of which 4 are Ti. The lowest 3 are held at the bulk's places. A held layer of O covers its back. Its lattice constants are r²SCAN+rVV10's. The full, ordered layer is an idealised ending. The clean slab was relaxed in each semilocal method, also from one random shake, which found nothing lower by over 0.02 eV.", "method": {"r²SCAN+rVV10": "Plane-wave PAW in the DFT code, with a cutoff of 570 eV (the middle of a smooth one), 3 × 3 k-points centred on Γ, Gaussian smearing of 0.15 eV extrapolated to zero, and a dipole correction. Spin is collinear, with a free moment. Each site and saddle is converged to 0.03 eV/Å on DFT's own forces, and each saddle's DFT curvature along its path is negative or nearly zero, unless a doubt says otherwise. Forces had an SCF tolerance of 1e-6 eV an atom, which is looser than the default. Each energy had the default, and the program's search for lower electronic states.", "rev-vdW-DF2": "Converged in the same way in the same cell, with a cutoff of 510 eV. Its points began at r²SCAN+rVV10's, and it had no search of its own for other sites or paths.", "RPBE": "Converged in the same way in the same cell, with a cutoff of 510 eV. Its points began at r²SCAN+rVV10's, and it had no search of its own for other sites or paths.", "search": "The learned potential PET-MAD-S v1.6.0, corrected to this case's 48 r²SCAN+rVV10 points, proposed the structures. From 6 unlike places it found 2 sites and traced 3 paths between sites. Exchange with the surface's atoms isn't covered. Every energy here is DFT's, but which sites a saddle joins, and the stability of each point in other directions, rest on that corrected potential.", "left_out": "The energies have no zero-point or thermal part, and no spin–orbit coupling. The cell is neutral, and the surface has no defects but those named."}, "known_errors": ["Against 87 measured barriers on flat faces, mostly of metals, r²SCAN+rVV10's median error is 26% (0.08 eV), more often too high than too low, which misses our mark of 20%. Between cases that share an adatom or a substrate and differ by over 0.1 eV, it has the right order in 169 of 186 pairs, with a mean error of 47% of the mean difference. The measurements have errors too, and those of different laboratories sometimes differ severalfold. Only 9 of them aren't on metals (Ge(001), Si(001), TiO2(110), graphene), and there the median error is 31% (0.09 eV), or 26% in PBEsol.", "Against 26 measured adsorption energies of metal atoms, nearly all on metals, r²SCAN+rVV10's median error is 26% (0.53 eV; always guessing the measured median gives 15%), and it binds too strongly in 21. That misses our mark of 10%.", "A harder search from other starts, begun on another potential, was made for 19 random cases of this sort (4 slower ones, on the less symmetric faces above all, had not ended, and may do worse). It changed 1 of 18 barriers by over 0.03 eV (+0.12 eV), and 3 more had a value in only one of the searches. Rearranged structures are only met by chance, and it met one over 0.1 eV below the usual search's lowest in 4 of those cases. In one its lowest site was 0.1 eV (3%) lower.", "Thicker or wider slabs of this sort weren't tried with an adatom."], "meanings": "An adsorption energy is from the clean slab and the free atom, and is negative where the atom binds. A barrier for hopping is the highest saddle on the lowest route that was found from the adatom's lowest site to a copy of it, less that site's energy. A structure counts as rearranged, and not as a site, if an atom of the slab has left its place, or if the adatom lies over 2 Å below where it would touch the slab from above (by covalent radii).", "doubts": ["Some of these results are doubtful; see the notes after them."], "energies_eV": {"barrier for hopping, in the easiest direction": {"r²SCAN+rVV10": 0.253, "rev-vdW-DF2": 0.463, "RPBE": 0.282}, "adsorption energy": {"r²SCAN+rVV10": -2.515, "rev-vdW-DF2": -2.827, "RPBE": -1.913}}, "agreement_between_methods": ["The barrier for hopping spans 0.210 eV among these 3 methods, or 63% of their mean size.", "The adsorption energy spans 0.914 eV among these 3 methods, or 38% of their mean size.", "They agree on the sign of each energy that more than one of them gives."], "rates_per_second": {"about": "At 25, 100, 250 and 400 °C, for crossing one copy of that saddle from the site that its barrier counts from, by transition-state theory with no tunnelling or recrossing. Every method takes r²SCAN+rVV10's prefactors, which treat the adatom alone, on a held slab, as a quantum harmonic oscillator. The prefactors haven't been checked against measurements, and an error of 0.1 eV in a barrier changes a rate 49-fold at 25 °C and 5.6-fold at 400 °C.", "hopping, in the easiest direction": {"prefactor": "5.5e12, 5.5e12, 5.4e12, 5.4e12 (from vibrations of 4.9, 5.0 and 6.3 THz at the site, and 4.5 and 6.4 THz across the saddle)", "r²SCAN+rVV10": "2.9e8, 2.1e9, 2.0e10, 6.9e10", "rev-vdW-DF2": "8.2e4, 3.0e6, 1.9e8, 1.8e9", "RPBE": "9.4e7, 8.5e8, 1.0e10, 4.2e10", "fastest_over_slowest": "3.5e3, 6.9e2, 1.1e2, 37"}}, "routes_in_r²SCAN+rVV10": {"barrier for hopping, in the easiest direction": "Routes of this height span the whole plane. On the corrected potential one of them has 3 moves, of 1.0, 1.6 and 1.0 Å, and advances by (-2.6, -1.5) Å."}, "sites_and_saddles_in_r²SCAN+rVV10": {"lowest site": {"nearest_neighbours_A": "3 O at 1.92, 3 Ti at 2.45", "height_over_the_clean_slab's_outermost_atom_A": 0.77, "most_displaced_atom_of_the_slab": "O, by 0.13 Å", "adatom's_Bader_charge_e": 0.62, "adatom's_Hirshfeld_moment_muB": 0.0, "change_in_the_work_function_eV": -0.56, "atoms_around_the_adatom_A": "Ni 0.00 0.00 0.00; O -1.81 0.00 -0.66; O 0.90 -1.56 -0.66; O 0.90 1.56 -0.66; Ti -0.87 1.51 -1.72; Ti -0.87 -1.51 -1.72; Ti 1.74 0.00 -1.72; N 0.00 0.00 -2.94; O -1.73 2.99 -0.76; O -1.73 -2.99 -0.76; O 3.46 0.00 -0.76; Ti -3.45 0.00 -1.68; Ti 1.73 -2.99 -1.68; Ti 1.73 2.99 -1.68; N -2.59 -1.49 -2.93; N -2.59 1.49 -2.93; N 0.00 2.99 -2.93; N 0.00 -2.99 -2.93; N 2.59 1.49 -2.93; N 2.59 -1.49 -2.93"}, "saddle of the hop": {"energy_over_the_lowest_site_eV": 0.253, "nearest_neighbours_A": "1 O at 1.96, 1 O at 2.04, 1 O at 2.05, 1 Ti at 2.35", "height_over_the_clean_slab's_outermost_atom_A": 1.19, "most_displaced_atom_of_the_slab": "Ti, by 0.23 Å", "adatom's_Bader_charge_e": 0.9, "adatom's_Hirshfeld_moment_muB": 1.04, "cell's_moment_muB": 0.97, "change_in_the_work_function_eV": -1.06, "adatom's_rough_share_of_the_motion_along_the_path": 0.86, "atoms_around_the_adatom_A": "Ni 0.00 0.00 0.00; O 1.63 -0.01 -1.09; O -0.88 1.47 -1.10; O -0.88 -1.48 -1.10; Ti -0.05 -0.01 -2.35; O 1.67 2.96 -1.17; O 1.67 -2.97 -1.17; Ti 2.56 1.48 -2.12; Ti 2.56 -1.49 -2.12; O -3.46 -0.01 -1.17; Ti -0.06 2.99 -2.11; Ti -0.06 -3.00 -2.11; Ti -2.62 1.50 -2.11; Ti -2.62 -1.52 -2.11; N 0.83 1.51 -3.39; N 0.83 -1.52 -3.39; N -1.79 -0.01 -3.38"}, "other site 1": {"energy_over_the_lowest_site_eV": 0.194, "nearest_neighbours_A": "2 O at 1.88, 1 Ti at 2.49", "height_over_the_clean_slab's_outermost_atom_A": 1.26, "most_displaced_atom_of_the_slab": "Ti, by 0.14 Å", "adatom's_Bader_charge_e": 0.81, "adatom's_Hirshfeld_moment_muB": 0.97, "cell's_moment_muB": 0.97, "change_in_the_work_function_eV": -1.05, "atoms_around_the_adatom_A": "Ni 0.00 0.00 0.00; O -1.30 0.73 -1.15; O 1.28 -0.76 -1.15; Ti -0.47 -0.81 -2.31; O 1.28 2.21 -1.24; O -1.32 -2.29 -1.25; Ti -0.45 2.23 -2.23; Ti 2.16 0.73 -2.23; N 0.42 0.72 -3.43; Ti 2.15 -2.27 -2.19; Ti -3.04 0.73 -2.19; O -1.31 3.71 -1.24; O 3.87 0.72 -1.24; N 0.42 -2.28 -3.43; N -2.19 -0.78 -3.43; O -3.89 -0.78 -1.24; O 1.26 -3.76 -1.24"}}, "clean_surface": {"work_function_eV": {"r²SCAN+rVV10": 5.64, "rev-vdW-DF2": 5.91, "RPBE": 5.61}, "top_layer's_d_band_centre_from_the_Fermi_level_eV": {"r²SCAN+rVV10": {"Ti": 0.68}}}, "free_atom": {"moment_muB": {"r²SCAN+rVV10": 2.0, "rev-vdW-DF2": 2.0, "RPBE": 2.0}}, "notes_on_the_results": {"doubts": ["For the free atom, the program warned in rev-vdW-DF2 that it couldn't confirm the electronic state as the lowest."]}, "run_times": ["r²SCAN+rVV10 relaxation of a clean slab (108 atoms): 578 s on 16 vCPUs (AMD EPYC).", "search for sites and paths on the learned potential PET-MAD-S v1.6.0 (109 atoms): 190 s on 8 vCPUs (AMD EPYC).", "r²SCAN+rVV10 single points that steer the search in the DFT code, 5 runs (109 atoms): 217 to 1,046 s each on 16 vCPUs (AMD EPYC, AMD EPYC 9755, Intel Xeon Platinum 8488C).", "search for sites and paths on the learned potential PET-MAD-S v1.6.0, corrected to the DFT points so far, 5 runs (109 atoms): 204 to 1,246 s each on 8 vCPUs (AMD EPYC).", "r²SCAN+rVV10 points that settle a minimum, and its search for lower states, in the DFT code, 2 runs (109 atoms): 752 to 1,230 s each on 16 vCPUs (AMD EPYC).", "r²SCAN+rVV10 points that settle a saddle, and its search for lower states, in the DFT code, 2 runs (109 atoms): 2,279 to 3,496 s each on 16 vCPUs (Intel Xeon).", "convergence of a site or saddle in the DFT code, with no result as it ran out of memory, 2 runs: 6,134 to 7,209 s each on 16 vCPUs (Intel Xeon).", "r²SCAN+rVV10 points that settle a saddle, and its search for lower states, in the DFT code, 2 runs (109 atoms): 970 to 3,682 s each on 32 vCPUs (AMD EPYC).", "r²SCAN+rVV10 single point of a clean slab, with the search for lower states, in the DFT code (108 atoms): 621 s on 16 vCPUs (AMD EPYC).", "r²SCAN+rVV10 states of a free atom in the DFT code (1 atoms): 123 s on 8 vCPUs (AMD EPYC).", "r²SCAN+rVV10 single points for the adatom's vibrations in the DFT code, 2 runs (109 atoms): 588 to 2,873 s each on 16 vCPUs (Intel Xeon Platinum 8259CL, Intel Xeon Platinum 8488C).", "rev-vdW-DF2 relaxation of a clean slab, 2 runs (108 atoms): 31 to 286 s each on 16 vCPUs (AMD EPYC).", "rev-vdW-DF2 single point of a clean slab, with the search for lower states, in the DFT code (108 atoms): 261 s on 16 vCPUs (AMD EPYC).", "rev-vdW-DF2 states of a free atom in the DFT code (1 atoms): 324 s on 8 vCPUs (AMD EPYC).", "rev-vdW-DF2 points that settle a minimum, and its search for lower states, in the DFT code, 2 runs (109 atoms): 460 to 910 s each on 16 vCPUs (Intel Xeon).", "rev-vdW-DF2 points that settle a saddle, and its search for lower states, in the DFT code, 2 runs (109 atoms): 599 to 1,095 s each on 16 vCPUs (Intel Xeon).", "RPBE relaxation of a clean slab, 2 runs (108 atoms): 24 to 261 s each on 16 vCPUs (AMD EPYC).", "RPBE single point of a clean slab, with the search for lower states, in the DFT code (108 atoms): 226 s on 16 vCPUs (AMD EPYC).", "RPBE states of a free atom in the DFT code (1 atoms): 23 s on 8 vCPUs (AMD EPYC).", "RPBE points that settle a minimum, and its search for lower states, in the DFT code, 2 runs (109 atoms): 600 to 922 s each on 16 vCPUs (Intel Xeon).", "RPBE points that settle a saddle, and its search for lower states, in the DFT code, 2 runs (109 atoms): 482 to 1,153 s each on 16 vCPUs (AMD EPYC)."]}